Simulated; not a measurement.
{"formula": "NaAmP2S6", "space_group": "P-1", "property": "magnetic ground state among collinear orders", "method": {"name": "r²SCAN", "program": "dft", "known_error": "On compounds of Ce, Yb and the actinides in our tests, it told rightly whether a magnet has a net moment or is an antiferromagnet in 29 of 41, and gave moments to 30 of 43 that have no magnetic order."}, "notes": ["The moments are spins alone, and a site's is that within a sphere whose radius is about 0.4 of its atom's shortest bond.", "A label such as S2 counts that element's sites, in the structure's order.", "The values with spin–orbit coupling rest on a further run, with no atom moved and the spins started along c. All the others leave it out.", "Nearly all the compounds of Am from which the hull is built are copies of like elements' compounds, so a missing competing phase is likelier than usual.", "A partly filled 5f shell has several states in r²SCAN, and a calculation can end in one that is up to 0.1 eV per atom above the lowest, with another gap and another ranking of the magnetic orders. In our tests against measurement, r²SCAN bound trivalent americium too weakly, by about 0.8 eV for each Am atom, and tetravalent by 0.4. So it can make americium divalent where it really isn't.", "The moments on americium are the spins alone, without the orbital moment. In trivalent americium, the usual kind, the orbital moment cancels the spin, so americium may really have no moment.", "r²SCAN puts the filled 5f levels of americium too high and the empty ones too low, so the real gap may be much wider than r²SCAN's."], "caution": "Some of these results are doubtful; see the notes after them.", "values": {"magnetic_order": "ferromagnetic", "kind_of_order_is_decided_in_this_method": false, "net_moment_μB_per_formula_unit": 6.0, "magnetisation_T": 0.3, "site_moments_μB": {"Am": 5.89, "S2": -0.03, "S4": -0.03}, "with_spin_orbit": {"sizes_of_spin_moments_μB": {"Am": 5.68}, "net_spin_moment_μB_per_formula_unit": 5.84}, "without_it_on_the_same_k_points": {"sizes_of_spin_moments_μB": {"Am": 5.89}, "net_spin_moment_μB_per_formula_unit": 6.0}, "list_of_orders": [{"order": "parallel spins", "energy_meV_per_magnetic_atom": 0}, {"order": "spins opposed in none of the Am–Am pairs at 4.77 Å, none at 5.04 Å, none at 7.07 Å and all at 7.09 Å", "energy_meV_per_magnetic_atom": 0.1}, {"order": "spins opposed in none of the Am–Am pairs at 4.77 Å, none at 5.04 Å, all at 7.07 Å and all at 7.09 Å", "energy_meV_per_magnetic_atom": 0.2}, {"order": "spins opposed in none of the Am–Am pairs at 4.77 Å, none at 5.04 Å, all at 7.07 Å and none at 7.09 Å", "energy_meV_per_magnetic_atom": 0.3}, {"order": "spins opposed in all of the Am–Am pairs at 4.77 Å, none at 5.04 Å, none at 7.07 Å and all at 7.09 Å", "energy_meV_per_magnetic_atom": 0.6}]}, "structure": {"cell": {"a": 7.066, "b": 7.282, "c": 9.188, "alpha": 87.24, "beta": 88, "gamma": 87.74}, "sites": [["Na", "2i", 0.0262, 0.1001, 0.21], ["Am", "2i", 0.4836, 0.6183, 0.2538], ["P", "2i", 0.1427, 0.5413, 0.5321], ["P", "2i", 0.4366, 0.8927, 0.9354], ["S", "2i", 0.1366, 0.5394, 0.7518], ["S", "2i", 0.1899, 0.7854, 0.4287], ["S", "2i", 0.2117, 0.8024, 0.058], ["S", "2i", 0.3267, 0.3412, 0.4583], ["S", "2i", 0.3576, 0.3115, 0.0636], ["S", "2i", 0.3714, 0.013, 0.7411]], "relaxed_in": "r²SCAN", "starting_structure": "a guess, made by putting other elements into another crystal's structure, with its cell estimated from like compounds, by learned potentials and a fit to DFT's volumes"}, "ground_state": {"method": "r²SCAN", "program": "dft", "energy_above_hull_meV_per_atom": 0}, "notes_on_the_results": {"notes": ["By their coarse meshes of k-points, the list's energies can be several meV off.", "The lowest orders that were compared lie within 1 meV per magnetic atom of each other, so in this method the crystal would order only below about 10 K, if at all, unless other pairs of spins couple more strongly.", "The magnetic order is undecided, since the lowest states are too close to rank with confidence. One of them has opposed spins and no net moment, and the values are for another.", "This is the lowest state found from 16 collinear starts. The list's distances and energies, per Am, are from rougher runs with fewer k-points, on the structure relaxed from parallel spins. With the full k-points, and relaxed only where that promised a gain, the best other state lies 0.1 meV per Am higher. The gap depends on the order: in r²SCAN and on the same k-points, another state, with opposed spins and no net moment, has a gap that is 0.09 eV wider. In the rougher runs, an opposed order at +1.6 meV per Am has a gap in r²SCAN that is 0.15 eV wider than parallel spins'. The list leaves out further states, from +0.9 up."]}}